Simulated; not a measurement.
{"film": "amorphous In–Ga oxide (In:Ga = 3:1)", "defect": "one added H", "method": "Plane-wave PAW DFT in VASP 6.6.1, with the potentials In_d, Ga_d_GW, Zn, O and H, at 450 eV, in a periodic amorphous cell of about 72 metal atoms, made self-consistent at the one k-point (¼, ¼, ¼). Each run begins with a rough one in PBEsol, which in a charged cell gives a BRMIX warning, as it starts from neutral atoms. Every run is a single point at a structure that r²SCAN relaxed in our DFT code, in a cell that a learned potential had quenched. A defect's structure is a minimum from a search about one site. It needn't be the lowest there, nor its charge the stable one. The cell has one defect for about 100 O, and a uniform background cancels any charge. Its O are matched to the perfect film's by the least movement, which also names any vacant site, and a distance from the defect is from the nearest of that site and its H. r²SCAN and LAK are meta-GGAs, and HSE06 is a screened hybrid. A shift is a core electron's binding energy, as XPS sees it, less its element's mean in the perfect cell. An initial-state shift has no hole, and is that of the depth of r²SCAN's 1s level, for the metals too. A shift with the hole comes from the cost in total energy of taking an electron from one atom's O 1s, In 3d, Ga 2p or Zn 2p shell and out of the cell, while the valence electrons relax, without spin, and the atoms and the other core electrons are held. That cost less the 1s level's depth is set against its mean over eight O, or two atoms of that metal, drawn at random from the perfect cell, and the difference is added to the initial-state shift. A defect's cell is aligned with the perfect one on the levels of the half of the atoms that lie furthest from the defect. The atoms described are any hydroxyl's O, the nearest metal to any H on metal and, where electrons are trapped, the nearby metal or pair of metals whose spheres gain most s electrons in r²SCAN. Beside an H, those must also match the metals that hold the electrons in our DFT code. If that leaves no O or no metal, the most changed one is added, which is that within 4 Å whose 1s level the defect moves most, up or down. In, Ga and Zn count as bonded to O within 2.65, 2.35 and 2.5 Å, and to H within 2.45, 2.2 and 2.25, and H to O within 1.3.", "film's_making": "The film is modelled by 8 cubic, periodic and stoichiometric cells of 180 atoms, with no surface and no hydrogen of their own. A learned potential cooled each from a melt, at 10 K/ps from 1,900 to 700 K, at no pressure. r²SCAN relaxed the cells to zero pressure, though a cube keeps a shear stress of about 1 GPa, and aged them: it put a vacancy (neutral, and +2) or a proton at each O, or a hydride beside each metal atom, relaxed, undid that and relaxed again, and kept any form that was over 0.04 eV lower with no O–O or metal–metal bond. A wider search can still find lower ones. A sputtered or ALD film isn't made so, and its structure may differ.", "known_errors": "An initial-state shift can have the wrong sign beside a defect: in our first 450 or so defects, r²SCAN's hole added 0.4 to 1.0 eV at a hydroxyl, and took 0.3 to 1.0 eV from a metal with trapped electrons, 0.2 ± 0.1 from a hydride's metal and 0.1 ± 0.2 from an O beside a vacancy. Beside a charged defect that was alone, with no free carriers, the shifts would be roughly 0.2 eV higher for each positive charge and lower for each negative one, which can be 100% of them, and that isn't added. The few drawn atoms leave the zero of the shifts with a hole unsure by about 0.04 eV, or 8% of a shift of 0.5 eV. In five defects' cells, a cutoff of 600 eV or four k-points moved r²SCAN's shifts by at most 0.01 eV, or 2% of their mean size. Between gases, such shifts were within about 5% of those of PySCF with all electrons, though each metal had only two or three gases. No larger cell was tried, and no second code has repeated a film.", "lab_check": "Against hydroxyls' measured O 1s shifts in eight crystalline hydroxides and oxyhydroxides, r²SCAN's were 14% (0.16 eV) off on average, mostly too small, which passes our bar of 25%. LAK's and HSE06's were 12% off. In amorphous InGaZnO₄, ZnGa₂O₄ and ZnAl₂O₄, seven separations of O 1s from a metal's line, less the same in that metal's own oxide, were 92% (0.23 eV) off in r²SCAN, which misses that bar, though the sources themselves scatter by 0.1 to 0.3 eV. The shifts of metal–metal bonds in GaSe and InSe had the right sign and were 33% too small, but are too few for a test. No shift at a vacancy or a hydride was checked.", "series": "XPS shifts: added H atoms in amorphous In–Ga oxide (In:Ga = 3:1)", "cell": {"name": "cell 2, site 136", "atoms_with_no_defect": "In54 Ga18 O108", "side_Å": 13.36, "film's_density_g/cm³": 6.51}, "charge": "−1", "hydrogen_is": "H on metal", "atoms_within_4_Å_of_the_defect_or_described_below,_by_their_numbers_in_this_cell,_xyz_in_Å": "H 180: 0.00 0.00 0.00; In 46: 1.31 -0.01 -1.37; In 12: -1.84 -0.36 0.62; O 141: -0.90 0.41 2.32; O 132: 0.20 -1.81 -1.82; O 136: -1.87 1.94 -0.02; O 114: -0.32 0.85 -2.66; Ga 63: -1.21 2.14 -1.76; O 108: -2.66 -1.01 -1.13; O 173: 1.27 2.55 1.13; O 119: 2.80 -1.16 -0.53; In 51: -0.74 2.47 1.77; In 29: -1.42 -1.00 -2.87; O 143: 2.46 1.75 -1.55; O 170: 0.66 -2.63 2.07; In 4: 0.26 -0.92 3.30; O 91: 2.25 -0.29 2.70; In 30: 2.58 -2.11 1.27; O 118: -2.16 -2.71 1.00; O 107: -0.05 3.57 -1.74", "about_this_form": ["This form came from a search for H on metal, which usually isn't the lowest at this charge: in r²SCAN a hydroxyl beside a metal–metal bond is often lower.", "The film doesn't go back once this defect is undone, so its changes include a lasting rearrangement."], "atoms": [{"line": "O 1s of atom 118", "is": "the most changed O within 4 Å", "neighbours_(and_how_many_O_each_metal_has)": "In at 2.13 Å (6 O), In at 2.17 Å (6 O), In at 2.26 Å (6 O), In at 2.39 Å (5 O)", "from_the_defect_Å": 3.6, "in_the_perfect_film": "In at 2.07 Å (6 O), In at 2.09 Å (6 O), In at 2.13 Å (6 O)", "moved_from_there_Å": 0.41, "initial-state_shift_in_r²SCAN_eV": 0.13, "of_which_the_change_from_the_perfect_film_eV": 0.54, "shift_with_the_hole_eV": {"r²SCAN": -0.16, "LAK": -0.18, "HSE06": -0.15}}, {"line": "In 3d of atom 46", "is": "the nearest metal to an H on metal", "neighbours": "O at 2.06, 2.11, 2.16, 2.25 and 2.32 Å; H at 1.89 Å; nearest metal In at 3.26 Å", "from_the_defect_Å": 1.89, "in_the_perfect_film": "O at 2.03, 2.08, 2.11, 2.18 and 2.24 Å; nearest metal In at 3.19 Å", "moved_from_there_Å": 0.13, "initial-state_shift_in_r²SCAN_eV": -0.37, "of_which_the_change_from_the_perfect_film_eV": -0.29, "shift_with_the_hole_eV": {"r²SCAN": -0.51, "LAK": -0.54, "HSE06": -0.53}}], "other_atoms_within_4_Å": {"columns": "the atom (and its neighbours), its distance from the defect in Å, its initial-state shift in r²SCAN, and the change in that from the perfect film, in eV", "rows": ["In 12 (5 O and 1 H, was 5 O) 1.97 0.26 0.32", "O 141 (In4, was In3) 2.52 -0.02 0.38", "O 132 (In3) 2.57 -0.51 -0.29", "O 136 (In3Ga) 2.70 0.55 -0.04", "O 114 (In3Ga) 2.81 0.43 -0.20", "Ga 63 (4 O) 3.02 0.38 -0.01", "O 108 (In4) 3.06 0.06 -0.13", "O 173 (In3) 3.07 -0.07 0.28", "O 119 (In3) 3.07 -0.35 -0.03", "In 51 (6 O) 3.13 -0.14 0.25", "In 29 (6 O) 3.36 -0.68 -0.10", "O 143 (In3) 3.39 -0.59 -0.06", "O 170 (In4) 3.41 0.10 0.26", "In 4 (5 O, was 6 O) 3.44 0.24 0.18", "O 91 (In3, was In4) 3.52 -0.07 0.12", "In 30 (6 O) 3.57 -0.14 0.19", "O 107 (In3Ga) 3.98 0.21 0.01"]}, "initial-state_shifts_in_r²SCAN_of_the_cell's_108_O": {"mean_change_from_the_perfect_film_of_the_12_within_4_Å_eV": 0.07, "greatest_eV": {"here": 0.75, "at_the_same_sites_in_the_perfect_film": 0.83}, "number_over_+0.8_eV": {"here": 0, "at_the_same_sites_in_the_perfect_film": 1}}, "rough_addition_to_the_shifts_beside_the_defect_if_it_were_alone,_with_no_background_or_free_carriers,_as_a_point_charge_in_the_film's_calculated_static_permittivity_eV": -0.17, "mean_seconds_for_one_hole_on_16_vCPUs,_with_the_last_two_starting_from_r²SCAN's_orbitals": {"the start in PBEsol": 276, "r²SCAN": 458, "LAK": 644, "HSE06": 2388}, "run_times": ["r²SCAN ground state, with core levels and field gradients, in VASP, 2 runs (180 to 181 atoms): 683 to 739 s each on 16 vCPUs (AMD EPYC).", "single points with a core hole in r²SCAN, then LAK, then HSE06, in VASP, 2 runs (181 atoms): 3,589 to 3,946 s each on 16 vCPUs (Intel Xeon).", "LAK ground state, with core levels and field gradients, in VASP (181 atoms): 868 s on 16 vCPUs (AMD EPYC).", "HSE06 ground state, with core levels and field gradients, in VASP (181 atoms): 2,963 s on 16 vCPUs (AMD EPYC)."]}